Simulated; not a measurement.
{"formula": "Ba2NdSbO6", "space_group": "Fm-3m", "property": "effective masses", "method": {"name": "r²SCAN without spin–orbit coupling or phonons, as the bare bands' conductivity masses, averaged over each edge's carriers at 300 K", "program": "Our DFT code and BoltzTraP2 26.3.1", "known_error": "We have no test with 4f electrons in the core, and in our tests against HSE06 with spin–orbit coupling, r²SCAN's mean masses were 8% off for the electrons of 12 semiconductors and 13% off for the holes of nine, which were mostly too light."}, "notes": ["The distance to the next band is the least at one k-point, among the states within 0.1 eV of the edge.", "Real 4f levels, which are left out, can lie within the gap, and then take the place of a band edge.", "The remaining notes are on the crystal's structure and ground state.", "Nd is calculated as trivalent, with its 4f electrons held in the core, so their moment and levels are left out. Its PAW file is pslibrary's, regenerated with an added f projector that was set by agreement with VASP.", "The gap in r²SCAN is usually too narrow, but the 4f levels that are left out, above all Pr's and Tb's, can really lie inside a wide gap, and make the real one narrower still.", "The ground state's values with spin–orbit coupling are our DFT code's without it, plus the changes that VASP finds in r²SCAN, since our DFT code can't add it with our PAW files that hold 4f electrons in the core."], "caution": "The crystal's structure or ground state is in some doubt; see the notes after the results.", "values": {"electron_mass_mₑ": 0.4, "electron_density_of_states_mass_mₑ": 0.39, "effective_density_of_conduction_states_at_300_K_per_cm3": 6.2e+18, "conduction_bottom_at": "Γ", "distance_to_the_next_conduction_band_eV": 0.19, "hole_mass_mₑ": 2.5, "hole_density_of_states_mass_mₑ": 7.9, "effective_density_of_valence_states_at_300_K_per_cm3": 5.6e+20, "valence_top_at": "Γ", "distance_to_the_next_valence_band_eV": 0.0}, "structure": {"cell": {"a": 8.6}, "sites": [["Ba", "8c", 0.25, 0.25, 0.25], ["Nd", "4a", 0, 0, 0], ["Sb", "4b", 0.5, 0.5, 0.5], ["O", "24e", 0.2688, 0, 0]], "relaxed_in": "r²SCAN", "starting_structure": "a calculated one from the Materials Project"}, "ground_state": {"method": "r²SCAN", "program": "our DFT code", "energy_above_hull_meV_per_atom": 5, "magnetic_order_without_4f_moments": "none"}, "notes_on_the_results": {"notes": ["Three bands meet at the valence top.", "The remaining notes are on the crystal's structure and ground state.", "The crystal lies 5 meV per atom above another structure of this formula, one from the Materials Project in space group R-3."]}, "run_times": {"this_property": ["Our DFT code, r²SCAN single point with band energies, 3 runs (10 atoms, 4×4×4 k-mesh): from 9 s (bands at 10 k-points) to 39 s (bands at 108 k-points) on 4 vCPUs (AMD EPYC), summing to 63 s.", "Our DFT code, r²SCAN single point with band energies, 3 runs (10 atoms, 4×4×4 k-mesh): from 8 s to 16 s (both of those: bands at 320 k-points) on 16 vCPUs (AMD EPYC), summing to 33 s.", "BoltzTraP2, band interpolation and Boltzmann transport (10 atoms, 6 bands, 269 irreducible k-points): 13 s on 4 vCPUs (AMD EPYC).", "Together these used 14 vCPU-minutes."]}}